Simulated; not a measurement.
{"formula": "BaBiO3", "space_group": "P2_1/c", "property": "elastic stiffness", "method": {"name": "r²SCAN, from the stresses under small strains with the atoms relaxed, at 0 K", "program": "dft", "known_error": "In our tests of r²SCAN on semiconductors and insulators without moments, the bulk modulus was typically 6% from the measured one (167 crystals), and the shear modulus 4%, mostly too high (57)."}, "notes": ["The values leave out spin–orbit coupling."], "caution": "Some of these results are doubtful; see the notes after them.", "values": {"bulk_modulus_GPa": null, "shear_modulus_GPa": null, "young_modulus_GPa": null, "poisson_ratio": null, "elastically_stable": null, "elastic_constants_GPa": null, "density_g_per_cm3": 7.9}, "measured": ["Measured on BaBiO3 (orthorhombic): density 7.88 g/cm³."], "structure": {"cell": {"a": 6.2, "b": 6.155, "c": 10.645, "beta": 125.31}, "sites": [["Ba", "4e", 0.243, 0.0103, 0.7491], ["Bi", "2a", 0, 0, 0], ["Bi", "2d", 0.5, 0, 0.5], ["O", "4e", 0.187, 0.2455, 0.461], ["O", "4e", 0.2127, 0.7295, 0.4616], ["O", "4e", 0.3102, 0.0071, 0.2395]], "relaxed_in": "r²SCAN", "starting_structure": "a measured one from the Crystallography Open Database"}, "ground_state": {"method": "r²SCAN", "program": "dft", "energy_above_hull_meV_per_atom": 0, "magnetic_order": "none"}, "notes_on_the_results": {"notes": ["A strain of about 1% moves atoms by up to 0.20 Å, too far for the stresses to be taken as linear in it, so there are no reliable elastic constants. The crystal is very soft along that motion, or unstable. Atoms of the site O2, counting that element's sites in the structure's order, move furthest, one of them roughly along [110], under the strain ε₂ = −1%, ε₄ = +1.5% (x along a and y in the plane of a and b).", "A linear fit to the stresses all the same gives, in GPa, C₁₁ = 194, C₁₂ = 98.6, C₁₃ = 88.0, C₂₂ = 187, C₂₃ = 59.9, C₃₃ = 198, C₄₄ = 34.0, C₅₅ = 48.4, C₆₆ = 35.3, C₁₅ = −0.8, C₂₅ = 5.5, C₃₅ = −5.5, C₄₆ = −0.8 (atoms relaxed under strains of about 1%, x along a and y in the plane of a and b). Hill's mean of those gives a bulk modulus of 119 GPa and a shear modulus of 44.3 GPa. These numbers may be far off, and don't count as results.", "The remaining notes are on the crystal's structure and ground state.", "In r²SCAN, a gap as narrow as this crystal's is often half the real one, or less."]}, "run_times": {"this_property": ["r²SCAN relaxation in a fixed cell for the elastic constants, 8 runs (20 atoms, 700 k-points): from 6.6 min (10 steps) to 39 min (23 steps) on 16 vCPUs, summing to 2.3 h."]}}